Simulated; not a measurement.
{"formula": "Sr2NpTe4", "space_group": "Pbam", "property": "magnetic ground state among collinear orders", "method": {"name": "r²SCAN+rVV10", "program": "dft", "known_error": "On compounds of Ce, Yb and the actinides in our tests, it told rightly whether a magnet has a net moment or is an antiferromagnet in 29 of 41, and gave moments to 30 of 43 that have no magnetic order."}, "notes": ["The moments are spins alone, and a site's is that within a sphere whose radius is about 0.4 of its atom's shortest bond.", "A label such as Te2 counts that element's sites, in the structure's order.", "A partly filled 5f shell has several states in r²SCAN, and a calculation can end in one that is up to 0.1 eV per atom above the lowest, with another gap and another ranking of the magnetic orders.", "The moments on neptunium are the spins alone, without the orbital moment, which opposes the spin and is usually as large or larger. The real moments on neptunium, and their order, may be quite different, or they may vanish.", "Spin–orbit coupling, which is left out, splits the 5f bands of neptunium, and may change the band gap markedly.", "With moments on an open 5f shell, the gap in r²SCAN+rVV10 was typically one to two thirds of HSE06's in our tests, both without spin–orbit coupling, which may narrow them."], "caution": "Some of these results are doubtful; see the notes after them.", "structure": {"cell": {"a": 8.256, "b": 13.433, "c": 4.653}, "sites": [["Sr", "4g", 0.0936, 0.3169, 0], ["Np", "2b", 0, 0, 0.5], ["Te", "4g", 0.237, 0.0498, 0], ["Te", "4h", 0.1271, 0.7906, 0.5]], "relaxed_in": "r²SCAN+rVV10", "starting_structure": "a guess, made by putting other elements into a known structure and scaling its cell"}, "values": {"magnetic_order": "antiferromagnetic", "kind_of_order_is_decided_in_this_method": true, "net_moment_μB_per_formula_unit": 0.0, "site_moments_μB": {"Np": [3.32, -3.32], "Te2": [0.06, -0.06]}, "list_of_orders": [{"order": "the ground state's order (spins opposed in all of the Np–Np pairs at 4.65 Å and none at 7.89 Å)", "energy_meV_per_magnetic_atom": -12.5}, {"order": "spins opposed in none of the Np–Np pairs at 4.65 Å and all at 7.89 Å", "energy_meV_per_magnetic_atom": -8.4}, {"order": "spins opposed in all of the Np–Np pairs at 4.65 Å and half at 7.89 Å", "energy_meV_per_magnetic_atom": -8.0}, {"order": "spins opposed in none of the Np–Np pairs at 4.65 Å and half at 7.89 Å", "energy_meV_per_magnetic_atom": -5.4}, {"order": "parallel spins", "energy_meV_per_magnetic_atom": 0}]}, "ground_state": {"method": "r²SCAN+rVV10", "program": "dft", "energy_above_hull_meV_per_atom": null}, "notes_on_the_results": {"notes": ["By their coarse meshes of k-points, the list's energies can be several meV off.", "Spins are opposed in all of the Np–Np pairs at 4.65 Å. The spins form alternating (001) layers, 4.7 Å apart.", "This is the lowest state found from six collinear starts. The list's distances and energies, per Np, are from rougher runs with fewer k-points, on the structure relaxed from parallel spins. With the two compared states relaxed and with the full k-points, this state lies 12.8 meV per Np below parallel spins. The list leaves out further states.", "The f electrons can settle in several states here, and a plain start needn't reach the lowest. So after a first relaxation and search of the magnetic orders, the DFT code searched for it, on coarse settings and with no symmetry imposed. The r²SCAN+rVV10 structure and order were then found again, starting from that search's orbitals. A lower state may still exist, as in a larger cell. The starts and orders that this record tells of are the second search's. Each search of the orbitals was also tried with a negligible U, of 10⁻⁶ eV, which can change where it ends. The crystal isn't compared with competing phases, since their orbitals weren't searched in that way. The ground state wasn't run with spin–orbit coupling."]}}